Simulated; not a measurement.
{"formula": "Rb2Cd(SeO3)2", "space_group": "R-3m", "property": "point defect", "of": {"defect": "C on O's site"}, "method": {"name": "r²SCAN supercell at one k-point, searched from several starting structures in PBEsol, corrected for its size, and set against HSE06's band edges", "program": "VASP 6.6.1, with our DFT code for the band edges and the permittivity, and pydefect 0.10.1 for the correction", "known_error": "Twenty-four acceptors' levels were 0.26 eV from measured ones on average, and mostly too deep; formation energies were 0.5 eV off for Schottky and Frenkel pairs, nearly all in halides, and a like calculation of neutral oxygen vacancies was 0.8 eV off."}, "notes": ["Charges from +4 to −2 were calculated, in a supercell of 66 atoms whose images lie 11.0 Å apart. There, at one mean-value k-point, away from Γ, VASP relaxed 22 defect structures with PBEsol, and then, with r²SCAN, the best at each charge that the defect held. A relaxation stops, often at its first step in the second functional, once it is predicted to gain under 4 meV more in the first or 8 meV in the second, and that gain is counted. One that runs out of steps may have up to 50 meV left. The size correction (after Kumagai and Oba) uses a static permittivity of 5.0 to 9.0 by axis.", "O₂ is taken as no richer than at 1000 K and 1 bar, and all else is at 0 K.", "The remaining notes are on the crystal's structure and ground state.", "The gap in r²SCAN is typically 20 to 30% too narrow, by our tests."], "caution": "Some of these results are doubtful; see the notes after them.", "values": {"host_band_gap_eV": 5.45, "stable_charges": [0], "further_charges_may_be_stable": true, "transition_levels": [], "formation_energy_with_fermi_level_at_valence_band_top_eV": {"0": 1.89}, "formation_energy_with_fermi_level_in_mid_gap_eV": 1.89, "growth_for_these_energies": {"favours_the_defect": "most", "chemical_potentials_from_elements_at_0_K_eV": {"C": -1.66, "O": -1.45}, "in_equilibrium_with": ["elemental Se", "solid CdSe from the Materials Project", "solid CdCO₃ from the Materials Project", "solid Rb₂CO₃ from the Materials Project"]}}, "structure": {"cell": {"a": 5.756, "c": 19.718}, "sites": [["Rb", "6c", 0, 0, 0.1968], ["Cd", "3a", 0, 0, 0], ["Se", "6c", 0, 0, 0.3732], ["O", "18h", 0.1546, 0.8454, 0.5903]], "relaxed_in": "r²SCAN", "starting_structure": "a measured one from the Crystallography Open Database"}, "ground_state": {"method": "r²SCAN", "program": "our DFT code", "energy_above_hull_meV_per_atom": 0, "magnetic_order": "none"}, "notes_on_the_results": {"notes": ["Aligned by the mean electrostatic potential, HSE06's valence-band top lies 0.63 eV below r²SCAN's, and its conduction-band bottom 0.37 eV above r²SCAN's, whose gap is 4.44 eV with the supercell's settings. Unless it is said below, a deep level stays put while those edges move, so its depth changes by that edge's shift.", "It isn't clear whether one of its orbitals shifts with a band edge from r²SCAN to HSE06, which leaves its donor level (between 4.28 and 4.58 eV below the conduction-band bottom) and its level (+2/+1) unsettled.", "At a charge of −2, it has 2 O at 1.26 to 1.30 Å, where O had 1 Se at 1.70 Å (of which 1 Se is now 2.74 Å away), and lies 0.8 Å off the site, and one O atom has moved 2.9 Å off its site. At a charge of 0, it has 2 O at 1.27 Å and 1 Se at 1.90 Å, where O had 1 Se at 1.70 Å, and lies 1.2 Å off the site, and one O atom has moved 2.8 Å towards the defect's site. At a charge of +1, with one unpaired electron and 52% of the atoms' spin on one Se, it has 2 O at 1.26 Å, where O had 1 Se at 1.70 Å (of which 1 Se is now 1.91 Å away), and lies 1.3 Å off the site, and one O atom has moved 2.7 Å towards the defect's site. At a charge of +2, it has 3 O at 1.23 to 1.35 Å, where O had 1 Se at 1.70 Å (of which 1 Se is now 2.76 Å away), and lies 2.0 Å off the site, and one O atom has moved 2.1 Å off its site. At a charge of +3, with one unpaired electron and 60% of the atoms' spin on one Se, it has 3 O at 1.26 to 1.36 Å, where O had 1 Se at 1.70 Å (of which 1 Se is now 2.75 Å away), and lies 2.0 Å off the site, and 2 O atoms have moved 1.4 to 1.6 Å off their sites.", "At a charge of +1 the defect can capture an electron from the conduction-band bottom, which frees 4.28 eV. Its luminescence isn't settled, since its level (+1/0) turns on whether one of its orbitals moves with a band edge, which is in doubt, so these numbers are only for information. The atoms then move, by 3.5 amu^½ Å in mass-weighted distance, and give 0.70 eV to phonons, so the emission peaks at 3.57 eV. Of that relaxation, 0.36 eV is the correction for the cell's size, mostly for the ions' polarisation beyond it. The motion and its forces are only those within the cell. By the forces that set off that motion, the phonons' mean energy is 61 meV, and so the Huang–Rhys factor is 12. That makes the band 0.49 eV wide at half its height in the cold, and 0.54 eV at 300 K. The two states' parabolas cross 4.5 eV up, which is the classical barrier to capture without light. Any error in HSE06's gap passes into these energies.", "These further numbers aren't settled. A state at a charge of −1 isn't counted, since a carrier might trap itself more deeply. If it is counted, then by r²SCAN's own states, at +4, +3, +2, +1, 0, −1 and −2, the metastable (−1/−2) lies 0.83 eV below the conduction-band bottom. At a charge of −1 the search for a trapped hole found one that is bound by 4.16 eV, but only 19% of it lies on its leading atom. The distortion that traps the hole costs 1.06 eV, so that its light would peak at 0.23 eV.", "At a charge of +3 the last hole lies on the host, is repelled by the defect, and is bound by less than the valence-band top moves from r²SCAN to HSE06, so that charge isn't counted. At a charge of +1, but for the move of the valence-band top to HSE06's, holes are bound hardly more deeply than in the perfect crystal, if at all, and may lie on the host. So that charge isn't counted. At a charge of −2, but for the move of the conduction-band bottom to HSE06's, electrons are bound hardly more deeply than in the perfect crystal, if at all, and may lie on the host. So that charge isn't counted. Whether a charge more positive than 0 is stable isn't known, since that turns on an energy that this method can't give. Whether a charge more negative than 0 is stable isn't known, since that turns on an energy that this method can't give.", "These numbers aren't settled, and are only for information. With the Fermi level at the valence-band top, the formation energy came out at 1.46 eV at a charge of +4, −0.33 eV at +3, 0.15 eV at +2, 0.72 eV at +1 and 11.70 eV at −2. Counted from the valence-band top, the runs put the level (+3/+2) at 0.48 eV, the level (+2/+1) at 0.56 eV, the level (+1/0) at 1.17 eV and the level (0/−2) at 4.91 eV.", "At a charge of +2 and +3 it has moved so far that it is really an interstitial beside a vacancy. Only the nearest neighbours are listed, so longer bonds may be left out. HSE06 often makes so wide a gap too narrow, by a few tenths of an eV or, in the widest, by over 2 eV, so levels may lie further from one edge or both than is given, and one just inside the true gap may be missed. The edges' error also passes into the formation energies of charged states, and of those with a shallow or localised carrier."]}, "run_times": {"this_property": ["Our DFT code, r²SCAN single point (11 atoms, 4×4×4 k-mesh): 9 s on 4 vCPUs (Intel Xeon).", "Our DFT code, HSE06 single point with band energies (11 atoms, 36 k-points, bands at 3 k-points): 24 s on 16 vCPUs (Intel Xeon).", "Our DFT code, r²SCAN single point with band energies (11 atoms, 108 k-points, bands at 4 k-points): 11 s on 4 vCPUs (Intel Xeon).", "Our DFT code, r²SCAN DFPT Γ-point phonons, permittivity and Born charges with their ground state (11 atoms, 4×4×4 k-mesh, further k-points of its own for the field's response): 36 s on 16 vCPUs (Intel Xeon).", "pydefect, finite-size charge corrections, 30 runs: 2 to 5 s each on 4 vCPUs, summing to 76 s.", "Its runs, timed or not, include those on the perfect crystal, and any on an element, but not those behind its hull of competing phases."]}}